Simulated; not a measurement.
{"material": "amorphous La₄₀Ta₃₅Al₂₅ oxide", "nominal_atomic_percent": {"Al": 8.77, "La": 14.04, "O": 64.91, "Ta": 12.28}, "how_its_cells_were_made": "The learned potential PET-MAD-S 1.6 cooled 6 melts of about 103 atoms (starting temperature 4200 to 4500 K) at 92 to 98 K/ps, with its pressure corrected to DFT's, to 45% of their starting temperature, and then to 300 K in a few ps. VASP, in r²SCAN+rVV10 without spin, then relaxed each glass's atoms and volume at 0 K. Springs kept the hot anions from pairing. So fast a quench leaves more disorder than a real glass has, and the composition may really crystallise or unmix.", "cell": "Number 2 of 6. One cell's values scatter about the glass's.", "atoms_in_the_cell": {"Al": 9, "La": 15, "O": 66, "Ta": 12}, "structure": {"method": "A learned potential's quench, last relaxed in r²SCAN+rVV10 by our DFT code.", "cubic_cell_side_angstrom": 11.343, "positions_angstrom": {"Al": [[0.01, 3.38, 9.06], [2.38, 9.3, 1.0], [8.64, 3.81, 8.74], [9.48, 4.87, 2.61], [10.38, 0.12, 5.48], [8.85, 11.05, 0.67], [5.32, 4.64, 4.1], [7.5, 7.01, 2.66], [3.07, 7.72, 9.95]], "La": [[1.08, 0.47, 2.62], [5.55, 5.88, 8.69], [0.02, 7.46, 4.56], [0.15, 3.5, 4.52], [2.58, 9.26, 7.01], [2.44, 5.16, 6.85], [7.72, 2.19, 3.26], [6.56, 2.41, 10.73], [8.23, 5.64, 5.55], [5.7, 9.58, 10.33], [8.75, 7.69, 10.46], [4.23, 9.79, 3.61], [5.1, 5.94, 1.0], [2.98, 3.41, 10.37], [1.26, 0.18, 9.58]], "O": [[6.93, 3.59, 8.25], [5.28, 4.52, 10.51], [8.12, 1.32, 1.03], [9.11, 10.28, 2.29], [2.34, 2.16, 1.19], [9.58, 7.6, 6.38], [4.2, 7.48, 2.67], [2.73, 11.01, 4.92], [9.01, 0.48, 4.46], [7.25, 6.98, 0.94], [5.68, 0.29, 0.06], [7.17, 8.49, 3.51], [0.84, 7.25, 6.84], [1.48, 7.01, 2.55], [2.32, 2.35, 3.88], [6.53, 11.21, 3.41], [4.67, 7.37, 10.63], [9.11, 6.5, 3.25], [8.91, 5.56, 8.36], [4.1, 9.84, 0.94], [6.17, 10.47, 8.04], [10.65, 6.82, 0.18], [10.0, 3.02, 8.05], [10.3, 0.61, 0.01], [6.53, 5.64, 3.3], [3.2, 9.35, 9.27], [1.65, 3.04, 6.33], [11.2, 4.97, 2.23], [8.63, 3.35, 10.42], [1.4, 2.39, 9.04], [6.32, 4.04, 5.54], [4.28, 1.88, 6.02], [4.19, 5.59, 5.1], [0.53, 5.05, 8.61], [4.9, 9.06, 6.14], [0.41, 1.07, 5.07], [6.59, 7.98, 8.78], [7.74, 9.8, 5.82], [0.42, 9.86, 8.07], [8.61, 3.8, 1.56], [4.69, 2.53, 0.87], [6.98, 1.42, 6.64], [2.62, 7.97, 4.87], [10.76, 9.71, 5.41], [8.1, 9.76, 11.11], [2.31, 0.32, 7.43], [5.41, 2.94, 3.45], [10.68, 2.21, 2.26], [9.72, 0.02, 7.11], [9.15, 3.92, 4.11], [3.22, 6.63, 8.54], [10.58, 5.32, 5.98], [1.88, 9.64, 2.64], [1.53, 5.48, 4.6], [8.55, 9.56, 8.3], [1.96, 10.96, 0.42], [10.42, 7.81, 8.77], [3.88, 0.67, 2.58], [4.36, 3.87, 7.82], [2.22, 5.24, 0.23], [1.95, 7.9, 0.02], [6.58, 6.92, 6.48], [7.85, 0.91, 9.34], [11.18, 3.37, 10.87], [3.49, 1.11, 10.16], [3.76, 4.71, 2.76]], "Ta": [[3.88, 0.51, 0.59], [2.42, 1.3, 5.88], [7.96, 10.2, 3.81], [10.7, 6.24, 7.7], [9.87, 2.49, 0.55], [3.04, 6.51, 3.81], [6.52, 8.75, 6.94], [10.16, 9.27, 7.33], [3.66, 2.71, 2.57], [7.82, 0.09, 7.77], [5.69, 2.87, 6.83], [0.82, 6.16, 1.01]]}}, "density": {"method": "The volume that VASP's r²SCAN+rVV10 gave after the learned potential's quench.", "known_error": "It was 4% from the measured density (root mean square) in 45 oxide glasses and dense films.", "g_per_cm3": 6.32}, "thermal_conductivity": {"method": "Calculated by the harmonic theory of Allen and Feldman, in r²SCAN+rVV10 without spin, by our plane-wave PAW DFT code. That relaxed the cell's atoms again at its volume, to 0.003 eV/Å, and found its force constants by perturbation theory, at 500 eV and Γ. They were interpolated to 4×4×4 wavevectors, with the long-ranged forces of the Born charges. A mode's diffusivity sums its couplings to the others by the heat flux, and we gave that sum's delta function a Gaussian's standard deviation of 1 meV, which is four spacings of the lower half of the modes. The modes have Bose–Einstein statistics, and the structure is frozen at every temperature. Anharmonicity, the long free paths of sound waves, any electrons' heat and a film's interfaces are left out.", "known_error": "It usually reads low, and it failed its check on films. For about 55 bulk oxide glasses at room temperature, it gave a median 0.8 of the measured value, and 0.65 to 1.1 for eight in ten. About a quarter of those were measured as diffusivities, which we multiplied by our own heat capacities. For 19 oxide and nitride films the median was 0.8 too, but that range was 0.5 to 1.6, and it predicted the changes between one laboratory's films no better than assuming none. In–Zn and In–Ga–Zn oxides read 0.45 to 0.75, and no oxide of Hf or Zr could be checked. Other temperatures are nearly unchecked, and the cold values can be much lower still, as Si₃N₄'s was at 100 K.", "cautions": ["Some of these results are doubtful; see the notes after them."], "at_300_k_w_per_m_k": 0.653, "along_x_y_and_z_at_300_k_w_per_m_k": [0.61, 0.696, 0.653], "by_temperature_w_per_m_k": {"100 K": 0.351, "150 K": 0.466, "200 K": 0.549, "250 K": 0.609, "300 K": 0.653, "400 K": 0.71, "500 K": 0.742, "600 K": 0.761}, "notes_on_the_results": {"cautions": ["In this cell, some interpolated modes away from Γ are imaginary, and are left out."]}}, "dielectric_response": {"method": "Perturbation theory in r²SCAN+rVV10 by our DFT code, on a shifted 2×2×2 mesh, with the ions' part from the harmonic modes at Γ. One soft mode can dominate that part in a cell.", "known_error": "These weren't themselves checked against measurements. In 356 oxide cells both constants were a median 2% above those of a method in VASP, whose static constant erred by about 25% against measured oxides. That one was 1.6 to 1.8 times too high for five of nine films with much La or Zr, and only 0.4 to 0.6 of the four highest measured constants, those of Nb₂O₅, SrTa₂O₆, LaLuO₃ and a bismuth borate.", "electronic_dielectric_constant": 3.88, "static_dielectric_constant": 18.6, "mean_born_charges_e": {"Al": 2.8, "La": 4.23, "O": -2.32, "Ta": 5.36}}, "run_times": ["r²SCAN+rVV10 relaxation, perturbation theory with a field and Allen–Feldman sums in our DFT code (102 atoms): 617 s on 16 vCPUs (AMD EPYC)."]}